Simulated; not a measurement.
{"series": "Guests making the same hops into vacancies of amorphous Ti₃₈B₂₅N₃₇, in which only the guest changes", "guest": "Ag", "host": "amorphous Ti₃₈B₂₅N₃₇", "what": "One Ag atom on a site of Ti, hopping into a vacancy of that site's element beside it. A real glass needn't diffuse by vacancies, which can close up, above all when it's warm.", "method": "Plane-wave PAW DFT in our DFT code, in neutral cells at the host's own lattice, with a Gaussian smearing of 0.1 eV and no vibrational terms. r²SCAN relaxed the atoms to about 0.025 eV/Å, and ran climbing-image elastic bands to 0.06, at the one k-point (¼, ¼, ¼) and without the program's default test that a top has only one unstable direction. Its energies are single points with a search for lower electronic states, on a shifted 2×2×2 mesh, with a smooth cutoff centred on 510 eV, and are extrapolated to no smearing. PBEsol and RPBE have the same structures, scaled to the host's volume in that functional, with no relaxation or search of their own, so a very low barrier can come out negative. They start from r²SCAN's state, or for a foreign guest from V to Ni afresh, with a moment on it.", "search": "The learned potential PET-MAD-S 1.6 tried 24 random vacancies, each with up to three of its nearest like atoms. 24 stayed open at both ends of a hop with a barrier, and each took its easiest such hop. r²SCAN ran 12 of them for the host's own atom, and these are among those that it confirmed. So they aren't a fair sample of all its sites, and probably favour that atom over a guest. A guest starts from that atom's band. The potential also relaxed three bowed paths for it, and r²SCAN ran the lowest that went another way, if that was about as low. Other neighbours' hops, and the vacancy's way back round the guest, weren't tried.", "definitions": "The substitution energy is that of exchanging a host atom for the guest, with both elements as reservoirs. It and the binding count from any lower state to which the host relaxed once its atom was put back (host_settled_by_eV). A vacancy's formation energy is against its own element too. The binding is positive where the guest makes the vacancy cheaper to form. The barrier is the path's top over its start. The activation over the host's own atom is the guest's barrier, less that atom's on the same hop and less the binding. An element's reference is its crystal, relaxed in each functional: face-centred cubic Ag; hexagonal close-packed Ti. A rate is (kT/h) exp(−barrier/kT), with that prefactor assumed, for a guest that is already at the start. It ignores the hop back, and so is no rate of diffusion. Neighbours lie within 0.45 Å of the sum of the two covalent radii. Charges and volumes are Bader's, and are null where the program warned of unstable basins at or beside the guest, and for Be, whose charges proved erratic. Moments are Hirshfeld's, and in a host that is otherwise no magnet a small one on the cell alone may be an artefact. atoms_near lists those within 3.6 Å of the guest, by their x, y and z from it in Å. band is at the one k-point, and gives each image's distance of the guest from its start in Å, and its energy in eV. Of the other bands, an unfinished one was usually stopped as too high, so its top is no saddle, and one to no well ends under 0.05 eV below its top. band's_warnings are the program's own codes. estimated_change_at_a_relaxed_volume_eV comes from the pressures and the bulk modulus, and isn't included in any value.", "lab_check": "This sort of host hasn't been checked. In metallic glasses, changes between guests in the main method's mean activation over the host's own atom missed those in measured activation energies of diffusion by 105% of their size.", "known_errors": "Sites differ, and one guest's barriers in one host scatter by a median 60% of their mean. A missed path leaves a barrier too high. Twice as many bowed paths from another seed moved 48 barriers by a mean of 0.000 eV (0.0% of their mean size). Going from the one k-point to the mesh moved 1309 barriers of voids and vacancies by a mean of 0.05 eV (5% of their mean size), and a 3×3×3 mesh then moved 16 voids' barriers by a mean of 0.02 eV (1% of their mean size). VASP's r²SCAN, on the same structures, differed from 23 barriers by a mean of 0.005 eV (0.5% of their mean size). The test of a top's order left 13 voids' barriers unchanged, 12 of them in metallic glasses. Three more, in trial cells of nitrides, gave no comparison, as the repeat found a lower start. No larger cell was tried.", "the_host": {"cells": "3 periodic cells with no surface, chosen from four or five for a low energy and no strong Bragg peak, though so small a cell can be partly ordered or demixed. Learned potentials quenched them from the melt (NEP89, under 1 GPa, at about 7 and 8 K/ps; PET-MAD-S 1.6 at about 300 K/ps), with springs to keep hot anions from pairing. The learned PET-MAD-S 1.6 annealed each briefly and kept whichever of 400 or more local disturbances, swaps of unlike atoms among them, lowered it, and r²SCAN relaxed it to about zero stress. Such a glass can still settle further, and a deposited film can be more porous, less pure or crystalline.", "atoms_in_a_cell": {"B": 30, "N": 45, "Ti": 45}, "in_r²SCAN_without_spin": {"density_g_cm3": 4.27, "one_cell's_rough_bulk_modulus_GPa": 180, "states_at_the_Fermi_level_per_eV_and_atom": 0.31, "mean_Bader_charges_e": {"B": 0.27, "N": -1.88, "Ti": 1.7}}}, "over_the_hops": {"on_Ti_sites": {"substitution_energy_eV": {"count": 4, "mean": {"r²SCAN": 4.11, "PBEsol": 4.14, "RPBE": 3.86}, "r²SCAN's_range": [3.43, 4.92], "r²SCAN's_standard_error": 0.37, "methods'_agreement_beyond_0.05_eV": {"on_each_member's_sign": {"agree": 4, "disagree": 0}, "on_each_pair's_order": {"agree": 5, "disagree": 0, "too_close_to_tell": 1}}}, "binding_to_the_vacancy_eV": {"count": 2, "mean": {"r²SCAN": 0.4, "PBEsol": 0.28, "RPBE": 0.38}, "r²SCAN's_range": [0.25, 0.54], "r²SCAN's_standard_error": 0.15, "methods'_agreement_beyond_0.05_eV": {"on_each_member's_sign": {"agree": 2, "disagree": 0}, "on_each_pair's_order": {"agree": 1, "disagree": 0}}}, "barrier_eV": {"count": 1, "mean": {"r²SCAN": 0.24, "PBEsol": 0.26, "RPBE": 0.26}, "methods'_agreement_beyond_0.05_eV": {"on_each_member's_sign": {"agree": 1, "disagree": 0}}}, "activation_over_the_host's_own_atom_eV": {"count": 1, "mean": {"r²SCAN": -0.86, "PBEsol": -0.71, "RPBE": -0.86}, "methods'_agreement_beyond_0.05_eV": {"on_each_member's_sign": {"agree": 1, "disagree": 0}}}}}, "hops": [{"hop": 1, "cell": 1, "between_sites_of": "Ti", "no_barrier": "From both sites the guest relaxed to within 1 Å of one place, so it makes no hop between them.", "substitution_energy_eV": {"r²SCAN": 3.54, "RPBE": 3.37}, "binding_to_the_vacancy_eV": {"r²SCAN": 0.25, "PBEsol": 0.09, "RPBE": 0.21}, "barrier_of_the_host's_own_atom_eV": {"r²SCAN": 1.59, "PBEsol": 1.57, "RPBE": 1.51}, "vacancy's_formation_energy_with_no_guest_eV": {"PBEsol": 3.95, "RPBE": 3.15}, "in_r²SCAN": {"with_no_vacancy": {"distance_from_the_site_Å": 0.6, "neighbours": {"B": {"count": 2, "shortest_Å": 2.29, "mean_Å": 2.48}, "N": {"count": 2, "shortest_Å": 2.32, "mean_Å": 2.34}, "Ti": {"count": 7, "shortest_Å": 2.73, "mean_Å": 2.99}}, "charge_e": -0.15, "volume_Å³": 19.9, "moment_μB": 0.0}, "at_the_start": {"neighbours": {"B": {"count": 2, "shortest_Å": 2.24, "mean_Å": 2.34}, "N": {"count": 2, "shortest_Å": 2.37, "mean_Å": 2.39}, "Ti": {"count": 6, "shortest_Å": 2.7, "mean_Å": 2.95}}, "charge_e": -0.16, "volume_Å³": 20.2, "moment_μB": 0.0, "atoms_near": "B 1.97 0.76 0.73; N -1.92 -1.33 0.44; N -1.54 1.74 0.65; B -0.05 -0.56 -2.37; N 1.63 2.10 0.38; Ti -1.01 -2.32 -0.96; Ti 2.00 -1.38 -1.25; Ti 1.47 -1.05 2.23; Ti -0.08 2.97 -0.41; Ti -2.85 0.26 0.90; N -1.12 2.39 -1.93; Ti -2.04 0.77 -2.59; B 0.47 -2.05 -2.75"}}}, {"hop": 2, "cell": 2, "between_sites_of": "Ti", "no_barrier": "The guest hardly rests at its start, as its path rises by under 0.05 eV, on the band or in the single points.", "no_binding": "The pair falls from its start with hardly any barrier, so that is no resting place.", "substitution_energy_eV": {"r²SCAN": 3.43, "PBEsol": 3.55, "RPBE": 3.18}, "barrier_of_the_host's_own_atom_eV": {"r²SCAN": 1.58, "PBEsol": 1.79, "RPBE": 1.52}, "vacancy's_formation_energy_with_no_guest_eV": {"r²SCAN": 2.52, "PBEsol": 2.88, "RPBE": 2.03}, "in_r²SCAN": {"with_no_vacancy": {"distance_from_the_site_Å": 0.7, "neighbours": {"B": {"count": 3, "shortest_Å": 2.42, "mean_Å": 2.5}, "N": {"count": 2, "shortest_Å": 2.08, "mean_Å": 2.14}, "Ti": {"count": 5, "shortest_Å": 2.84, "mean_Å": 3.13}}, "charge_e": 0.39, "volume_Å³": 17.6, "moment_μB": 0.0}, "at_the_start": {"neighbours": {"B": {"count": 2, "shortest_Å": 2.5, "mean_Å": 2.51}, "N": {"count": 4, "shortest_Å": 2.17, "mean_Å": 2.38}, "Ti": {"count": 4, "shortest_Å": 2.91, "mean_Å": 3.13}}, "charge_e": 0.53, "volume_Å³": 17.9, "moment_μB": 0.0, "atoms_near": "N -0.28 -1.93 -0.96; N -1.15 0.66 1.83; B 0.67 0.67 -2.32; B 2.15 1.32 -0.05; N -0.53 1.43 -2.03; N 2.38 0.28 0.89; B -0.22 1.77 2.10; Ti -1.98 -1.02 1.87; B 2.19 1.04 -1.71; B 1.22 2.81 0.14; Ti 1.68 -0.33 2.56; N 0.14 2.86 1.16; Ti -1.35 -1.28 -2.56; Ti 1.63 -1.71 -2.39; N 0.61 -0.33 -3.39; Ti -1.74 -3.06 -0.08; N -3.25 -1.37 0.33; N 0.90 1.55 3.08"}}}, {"hop": 3, "cell": 2, "between_sites_of": "Ti", "barrier_eV": {"r²SCAN": 0.24, "PBEsol": 0.26, "RPBE": 0.26}, "end_over_start_eV": {"r²SCAN": 0.02, "PBEsol": 0.06, "RPBE": 0.06}, "substitution_energy_eV": {"r²SCAN": 4.55, "PBEsol": 4.57, "RPBE": 4.3}, "binding_to_the_vacancy_eV": {"r²SCAN": 0.54, "PBEsol": 0.48, "RPBE": 0.54}, "activation_over_the_host's_own_atom_eV": {"r²SCAN": -0.86, "PBEsol": -0.71, "RPBE": -0.86}, "barrier_of_the_host's_own_atom_eV": {"r²SCAN": 0.56, "PBEsol": 0.5, "RPBE": 0.58}, "vacancy's_formation_energy_with_no_guest_eV": {"r²SCAN": 2.94, "PBEsol": 3.47, "RPBE": 2.65}, "log10_of_the_hop's_rate_per_s": {"100 °C": {"r²SCAN": 9.6, "PBEsol": 9.3, "RPBE": 9.4, "spread": 0.3}, "400 °C": {"r²SCAN": 11.3, "PBEsol": 11.2, "RPBE": 11.2, "spread": 0.1}}, "in_r²SCAN": {"with_no_vacancy": {"distance_from_the_site_Å": 0.2, "neighbours": {"B": {"count": 2, "shortest_Å": 2.37, "mean_Å": 2.5}, "N": {"count": 4, "shortest_Å": 2.19, "mean_Å": 2.29}, "Ti": {"count": 7, "shortest_Å": 2.73, "mean_Å": 2.98}}, "charge_e": 0.46, "volume_Å³": 14.5, "moment_μB": 0.0}, "at_the_start": {"neighbours": {"B": {"count": 3, "shortest_Å": 2.26, "mean_Å": 2.46}, "N": {"count": 4, "shortest_Å": 2.27, "mean_Å": 2.37}, "Ti": {"count": 5, "shortest_Å": 2.71, "mean_Å": 3.06}}, "charge_e": 0.44, "volume_Å³": 15.8, "moment_μB": 0.0, "atoms_near": "B -1.82 -0.08 1.34; N 1.37 0.25 1.79; N 0.53 -0.10 -2.25; N -1.72 -1.37 0.78; B 0.05 2.39 0.38; N 0.97 2.24 -0.77; B 2.48 -0.39 0.97; Ti -2.52 -0.49 -0.88; N 2.54 -1.21 -0.24; Ti 1.49 -1.67 -1.82; N -2.23 1.52 -1.35; Ti -2.28 2.02 0.59; N -1.67 0.57 2.59; N 0.36 -2.97 -1.07; Ti 2.40 1.96 0.94; Ti 1.82 1.46 -2.45; Ti -0.67 2.91 -1.84; N 0.74 3.23 1.38"}, "at_the_top": {"neighbours": {"B": {"count": 2, "shortest_Å": 2.41, "mean_Å": 2.5}, "N": {"count": 4, "shortest_Å": 2.15, "mean_Å": 2.36}, "Ti": {"count": 2, "shortest_Å": 2.7, "mean_Å": 2.78}}, "charge_e": 0.55, "volume_Å³": 16.8, "moment_μB": 0.0, "cell's_moment_μB": 0.6, "atoms_near": "N -2.01 -0.43 0.63; N 1.28 1.11 1.58; B -1.95 0.88 1.11; N 0.34 -2.03 -1.28; N 2.48 -0.34 -0.41; B 2.42 0.49 0.79; N 0.46 0.75 -2.46; Ti 1.53 -0.74 -2.09; Ti -2.61 0.43 -1.08; N 0.86 3.01 -0.90; B -0.06 3.26 0.22; N -1.75 1.50 2.36; B 1.20 -3.02 -0.62; N 1.69 -1.96 2.19; Ti -2.42 -1.80 1.83; Ti -1.29 -3.09 -1.13; N -2.76 -1.65 -1.55; Ti 2.07 -0.18 2.92"}, "moving_most_across_the_top": "the guest", "at_the_end": {"neighbours": {"B": {"count": 2, "shortest_Å": 2.65, "mean_Å": 2.69}, "N": {"count": 4, "shortest_Å": 2.12, "mean_Å": 2.32}, "Ti": {"count": 6, "shortest_Å": 2.83, "mean_Å": 3.12}}, "charge_e": 0.54, "volume_Å³": 16.0, "moment_μB": 0.0, "cell's_moment_μB": 0.5}, "jump_Å": 2.09, "neighbours_left_behind": 7, "other_atoms_that_moved_over_1_Å": [], "band": [[0.0, 0.0], [0.3, 0.07], [0.7, 0.22], [0.9, 0.24], [1.2, 0.21], [1.5, 0.18], [1.9, 0.1], [2.1, 0.06]], "moved_with_spin": false, "rise_in_the_cell's_pressure_from_start_to_top_GPa": -0.03, "estimated_change_at_a_relaxed_volume_eV": {"barrier": 0.0}}}, {"hop": 4, "cell": 3, "between_sites_of": "Ti", "no_barrier": "From both sites the guest relaxed to within 1 Å of one place, so it makes no hop between them.", "no_binding": "The guest's places with and without the vacancy are 2.8 Å apart, so the difference between two sites would count as binding.", "doubts": ["At the start, the guest lies over 1 Å from its place in the hop of the host's own atom."], "substitution_energy_eV": {"r²SCAN": 4.92, "PBEsol": 4.87, "RPBE": 4.59}, "barrier_of_the_host's_own_atom_eV": {"r²SCAN": 1.06, "PBEsol": 1.11, "RPBE": 1.04}, "vacancy's_formation_energy_with_no_guest_eV": {"PBEsol": 3.96, "RPBE": 3.14}, "in_r²SCAN": {"with_no_vacancy": {"distance_from_the_site_Å": 0.5, "neighbours": {"B": {"count": 3, "shortest_Å": 2.22, "mean_Å": 2.41}, "N": {"count": 3, "shortest_Å": 2.13, "mean_Å": 2.23}, "Ti": {"count": 7, "shortest_Å": 2.74, "mean_Å": 3.02}}, "charge_e": 0.2, "volume_Å³": 15.5, "moment_μB": 0.0}, "at_the_start": {"neighbours": {"B": {"count": 2, "shortest_Å": 2.43, "mean_Å": 2.54}, "N": {"count": 4, "shortest_Å": 2.27, "mean_Å": 2.37}, "Ti": {"count": 8, "shortest_Å": 2.87, "mean_Å": 3.18}}, "charge_e": 0.45, "volume_Å³": 15.6, "moment_μB": 0.0, "atoms_near": "N 1.15 1.31 -1.45; N 0.89 -2.10 0.24; N 0.44 1.61 1.74; B 0.78 0.36 2.27; N -2.18 1.19 0.30; B 0.54 0.55 -2.54; N -1.85 -1.94 0.43; B -0.87 -0.40 -2.61; Ti -0.39 -2.00 2.01; Ti -1.56 1.72 -1.78; Ti 2.43 -1.26 1.23; Ti -1.57 1.32 2.33; B 2.02 -2.29 -0.74; Ti 2.84 0.15 -1.65; N 2.01 -1.73 -2.08; Ti -2.67 -1.48 -1.44; Ti -0.49 -3.31 -0.61; Ti -3.13 -0.60 1.29; N 3.54 -0.02 0.19"}}}], "run_times": ["r²SCAN relaxations and elastic bands in our DFT code, for a hop into a vacancy, 4 runs (119 atoms): 24 to 37 s each on one H200.", "searches for lower electronic states, and single points in r²SCAN, PBEsol and RPBE, in our DFT code, 6 runs (119 to 120 atoms): 26 to 88 s each on one H200.", "a search for paths on the learned potential PET-MAD-S 1.6, 4 runs (119 atoms): 134 to 605 s each on 4 vCPUs (AMD EPYC).", "r²SCAN relaxations and elastic bands in our DFT code, for a hop into a vacancy, 4 runs (119 atoms): 19 to 41 s each on one H100.", "searches for lower electronic states, and single points in r²SCAN, PBEsol and RPBE, in our DFT code, 9 runs (119 to 120 atoms): 28 to 100 s each on one H100.", "r²SCAN relaxations in our DFT code, of a guest on the host's site, 4 runs (120 atoms): 107 to 200 s each on 8 vCPUs (AMD EPYC, Intel Xeon).", "r²SCAN relaxation of an element's crystal in our DFT code, 2 runs (1 to 2 atoms): 8 to 12 s each on 8 vCPUs (AMD EPYC).", "PBEsol relaxation of an element's crystal in our DFT code, 2 runs (1 to 2 atoms): 6 to 8 s each on 8 vCPUs (AMD EPYC).", "RPBE relaxation of an element's crystal in our DFT code, 2 runs (1 to 2 atoms): 7 to 8 s each on 8 vCPUs (AMD EPYC)."]}